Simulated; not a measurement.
{"material": "amorphous Mg₃₅Si₃₀B₂₇Al₈ oxynitride with 20% N", "nominal_atomic_percent": {"Al": 3.42, "B": 11.53, "Mg": 14.95, "N": 11.46, "O": 45.83, "Si": 12.82}, "how_its_cells_were_made": "The learned potential PET-MAD-S 1.6 cooled 6 melts of about 101 atoms (starting temperature 3400 to 4100 K) at 94 to 110 K/ps, with its pressure corrected to DFT's, to 45% of their starting temperature, and then to 300 K in a few ps. VASP, in r²SCAN+rVV10 without spin, then relaxed each glass's atoms and volume at 0 K. Springs kept the hot anions from pairing. So fast a quench leaves more disorder than a real glass has, and the composition may really crystallise or unmix.", "caution": "Some of these results are doubtful; see the notes after them.", "cells": 6, "density": {"method": "The volume that VASP's r²SCAN+rVV10 gave after the learned potential's quench.", "known_error": "It was 4% from the measured density (root mean square) in 45 oxide glasses and dense films.", "g_per_cm3": 2.58}, "thermal_conductivity": {"method": "Calculated by the harmonic theory of Allen and Feldman, in r²SCAN+rVV10 without spin, by our plane-wave PAW DFT code. That relaxed each cell's atoms again at its volume, to 0.003 eV/Å, and found its force constants by perturbation theory, at 500 eV and Γ. They were interpolated to 4×4×4 wavevectors, with the long-ranged forces of the Born charges. A mode's diffusivity sums its couplings to the others by the heat flux, and we gave that sum's delta function a Gaussian's standard deviation of 1.5 to 1.6 meV, which is four spacings of the lower half of the modes. The modes have Bose–Einstein statistics, and the structure is frozen at every temperature. Anharmonicity, the long free paths of sound waves, any electrons' heat and a film's interfaces are left out.", "known_error": "It usually reads low, and it failed its check on films. For about 55 bulk oxide glasses at room temperature, it gave a median 0.8 of the measured value, and 0.65 to 1.1 for eight in ten. About a quarter of those were measured as diffusivities, which we multiplied by our own heat capacities. For 19 oxide and nitride films the median was 0.8 too, but that range was 0.5 to 1.6, and it predicted the changes between one laboratory's films no better than assuming none. In–Zn and In–Ga–Zn oxides read 0.45 to 0.75, and no oxide of Hf or Zr could be checked. Other temperatures are nearly unchecked, and the cold values can be much lower still, as Si₃N₄'s was at 100 K.", "numerical_tests": "In tests on three to fourteen oxide cells each, other k-points, a higher cutoff or HSE06 moved the value at 300 K by under 2%. Twice the atoms moved Al₂O₃'s by 2%, and SiO₂'s by −1 ± 8%. VASP's force constants, with our own sum, agreed within 3% in two cells.", "at_300_k_w_per_m_k": 0.968, "its_standard_error_over_the_cells": 0.02, "by_cell_at_300_k_w_per_m_k": {"1": 0.912, "2": 0.991, "3": 1.01, "4": 0.925, "5": 0.976, "6": 0.999}, "thermal_diffusivity_at_300_k_mm2_per_s": 0.455, "by_temperature_w_per_m_k": {"100 K": 0.456, "150 K": 0.659, "200 K": 0.8, "250 K": 0.898, "300 K": 0.968, "400 K": 1.06, "500 K": 1.12, "600 K": 1.15}}, "minimum_thermal_conductivity": {"method": "Cahill and Pohl's formula, for comparison, with the speeds of sound from Voigt's averages of VASP's r²SCAN+rVV10 elastic constants. For those a learned potential proposed how the ions follow a strain.", "known_error": "For about 75 oxides and nitrides, the value at 300 K was a median 1.0 times the measured one, and 0.7 to 1.6 for eight in ten. Such cells' Young's moduli average about a fifth under the measured ones, so the speeds are probably a tenth low.", "longitudinal_and_transverse_speeds_km_per_s": [6.83, 3.76], "at_300_k_w_per_m_k": 1.3, "at_high_temperature_w_per_m_k": 1.5}, "thermodynamics": {"method": "Our harmonic sums over the same r²SCAN+rVV10 modes of our DFT code, at constant volume.", "known_error": "They weren't checked against measurements. They leave out anharmonicity, expansion, the glass transition and the configurational entropy.", "heat_capacity_j_per_g_k": {"100 K": 0.274, "150 K": 0.45, "200 K": 0.6, "250 K": 0.723, "300 K": 0.824, "400 K": 0.975, "500 K": 1.08, "600 K": 1.14}, "vibrational_entropy_at_300_k_j_per_k_and_mole_of_atoms": 13.6, "zero_point_energy_mev_per_atom": 102.0}, "vibrations": {"method": "Our sums over the same harmonic r²SCAN+rVV10 modes and Allen–Feldman diffusivities of our DFT code, with the cells pooled. A participation ratio is 1 where all atoms share a mode's energy equally.", "known_error": "They weren't checked against measurements. In four cells of various glasses, VASP's wavenumbers agreed within about 5 cm⁻¹ (root mean square). So small a cell describes the lowest band poorly, and overstates a localised mode's participation ratio.", "columns": ["per cent of the modes", "their mean diffusivity in mm²/s", "per cent of the conductivity at 300 K", "their mean participation ratio at Γ", "per cent of the infrared intensity at Γ, by the Born charges of every cell"], "by_wavenumber_per_cm": {"0 to 100": [3.8, 1.006, 13.7, 0.42, 0.3], "100 to 200": [12.2, 0.646, 27.3, 0.44, 1.4], "200 to 300": [13.5, 0.524, 22.9, 0.41, 3.3], "300 to 400": [12.8, 0.452, 16.7, 0.43, 5.6], "400 to 500": [10.9, 0.344, 9.5, 0.4, 7.0], "500 to 600": [9.4, 0.245, 4.9, 0.34, 8.1], "600 to 700": [7.6, 0.153, 2.0, 0.24, 5.7], "700 to 800": [6.0, 0.134, 1.1, 0.19, 6.7], "800 to 900": [4.7, 0.12, 0.6, 0.15, 8.5], "900 to 1000": [5.3, 0.136, 0.6, 0.13, 12.4], "1000 to 1100": [5.0, 0.147, 0.4, 0.12, 10.4], "1100 to 1200": [3.0, 0.128, 0.2, 0.09, 8.2], "1200 to 1300": [2.1, 0.118, 0.1, 0.06, 6.2], "1300 to 1400": [1.7, 0.125, 0.1, 0.05, 7.0], "1400 to 1500": [1.4, 0.152, 0.0, 0.05, 5.9], "1500 to 1600": [0.3, 0.082, 0.0, 0.02, 1.8], "1700 to 1800": [0.1, 0.042, 0.0, 0.02, 0.3], "1800 to 1900": [0.1, 0.03, 0.0, 0.02, 0.7], "1900 to 2000": [0.1, 0.052, 0.0, 0.02, 0.4], "2000 to 2100": [0.1, 0.008, 0.0, 0.02, 0.3]}}, "dielectric_response": {"method": "Perturbation theory in r²SCAN+rVV10 by our DFT code, on a shifted 2×2×2 mesh, with the ions' part from the harmonic modes at Γ. One soft mode can dominate that part in a cell, so these are medians over every cell.", "known_error": "These weren't themselves checked against measurements. In 356 oxide cells both constants were a median 2% above those of a method in VASP, whose static constant erred by about 25% against measured oxides. That one was 1.6 to 1.8 times too high for five of nine films with much La or Zr, and only 0.4 to 0.6 of the four highest measured constants, those of Nb₂O₅, SrTa₂O₆, LaLuO₃ and a bismuth borate.", "electronic_dielectric_constant": 2.7, "static_dielectric_constant": 6.77, "mean_born_charges_e": {"Al": 2.67, "B": 2.02, "Mg": 2.04, "N": -2.03, "O": -1.73, "Si": 3.06}}, "notes_on_the_results": {"caution": ["In these cells, as last relaxed in r²SCAN+rVV10 by our DFT code, boron has only two neighbours within 2 Å at 5 of 70 sites. The learned potential's fast quench often leaves such atoms, which a real glass needn't have. In r²SCAN+rVV10, cells with them typically have a harmonic mode at 1,800 to 2,100 cm⁻¹, which cells without them lack."]}, "run_times": ["r²SCAN+rVV10 relaxation, perturbation theory with a field and Allen–Feldman sums in our DFT code, 6 runs (98 to 103 atoms): 354 to 475 s each on 16 vCPUs (AMD EPYC)."]}